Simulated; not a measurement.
{"formula": "EuBi(PO4)2", "space_group": "I-4m2", "property": "relaxed structure and formation energy", "method": {"name": "r²SCAN", "program": "dft", "known_error": "On oxides and halides in our tests, it missed measured formation enthalpies by 0.07 eV per atom and volumes by 1% on average. Its competing phases and elements may have used any of our builds. Put on one zero, their energies agreed within 0.13 meV per atom in nine of ten, but about one magnetic run in fifty ended in another state."}, "notes": ["A learned potential took the relaxation's first steps, and DFT finished it. No distortion of lower symmetry was looked for, except any that an order of spins or orbitals brings, so the crystal may be unstable against one.", "The values with spin–orbit coupling rest on a further run, with no atom moved and the spins started along c. All the others leave it out. In our tests on four compounds of Pb, formation energies lay 0.12 eV per atom below measured enthalpies on average without the coupling, and 0.03 below with it.", "The hull is built from a list of measured and predicted phases of these elements, in the same method. Most of those were relaxed by a learned potential and then loosely by DFT, which in a few left the potential's cell as it was.", "Without spin–orbit coupling, which lowers free atoms of Tl, Pb, Bi and Po, the cohesive energy is too high.", "A label such as P1 counts that element's sites, in the structure's order.", "Our list of phases has no other structure of this formula, so none was compared.", "r²SCAN puts Eu's filled 4f levels too high, which narrows the gap of a compound of divalent Eu or closes it, and its volume can be 5% too small. It also binds trivalent Eu too weakly, by about 0.6 eV for each Eu atom beyond its usual error, in our test against measurement.", "Beside the open 4f shell of trivalent Ce, Eu or Yb, the gap in r²SCAN usually opens at the 4f levels, and was 4 to 8 times too narrow in our tests on five oxides.", "r²SCAN can choose the wrong magnetic order, or give one to a crystal that really has none."], "caution": "Some of these results are doubtful; see the notes after them.", "structure": {"cell": {"a": 7.079, "c": 6.159}, "sites": [["Eu", "2a", 0, 0, 0], ["Bi", "2c", 0, 0.5, 0.25], ["P", "2b", 0, 0, 0.5], ["P", "2d", 0, 0.5, 0.75], ["O", "8i", 0.1698, 0, 0.6572], ["O", "8i", 0.3274, 0, 0.0962]], "relaxed_in": "r²SCAN", "before_relaxation": {"source": "a calculated one, made by putting other elements into a structure from the Materials Project or the Crystallography Open Database and relaxing it with the learned potential PET-OMat", "space_group": "I-4m2", "cell": {"a": 7.182, "c": 6.218}, "sites": [["Eu", "2a", 0, 0, 0], ["Bi", "2c", 0, 0.5, 0.25], ["P", "2b", 0, 0, 0.5], ["P", "2d", 0, 0.5, 0.75], ["O", "8i", 0.1695, 0, 0.6564], ["O", "8i", 0.3291, 0, 0.0952]]}}, "values": {"formation_energy_eV_per_atom": -2.513, "energy_above_hull_meV_per_atom": 17, "cohesive_energy_eV_per_atom": 5.34, "band_gap_eV": 0.36, "gap_is_direct": false, "least_direct_gap_eV": 0.46, "density_g_per_cm3": 5.93, "volume_Å3_per_atom": 12.86, "magnetic_order": "ferromagnetic", "kind_of_order_is_decided_in_this_method": false, "net_moment_μB_per_formula_unit": 6.0, "formation_energy_with_spin_orbit_eV_per_atom": -2.469, "band_gap_with_spin_orbit_eV": 0.36, "dimensions_of_bonding": 3, "is_polar": false, "nearest_neighbours_Å": {"P–O": 1.54, "Eu–O": 2.39, "Bi–O": 2.41}, "neighbours": {"Eu": "8 O (4 at 2.39 and 4 at 2.43 Å) [distorted EuO₈ triangular dodecahedron]", "Bi": "8 O (4 at 2.41 and 4 at 2.46 Å) [distorted BiO₈ triangular dodecahedron]", "P1": "4 O at 1.54 Å", "P2": "4 O at 1.55 Å", "O1": "1 P at 1.54 Å, 1 Bi at 2.41 Å and 1 Eu at 2.43 Å", "O2": "1 P at 1.55 Å, 1 Eu at 2.39 Å and 1 Bi at 2.46 Å"}, "shortest_distances_of_other_pairs_Å": {"Eu–Bi": 3.86}, "lowest_mixture_of_other_formulas": [{"formula": "BiPO4", "space_group": "P2_1/c", "share_of_atoms": 0.5, "formation_energy_eV_per_atom": -2.089, "structure_is_from": "the Materials Project"}, {"formula": "EuPO4", "space_group": "P2_1/c", "share_of_atoms": 0.5, "formation_energy_eV_per_atom": -2.972, "structure_is_from": "the Materials Project"}], "energy_above_that_mixture_meV_per_atom": 17}, "notes_on_the_results": {"notes": ["Through its 8 O, Eu shares edges with 4 Bi and 2 P, and corners with 4 P. Through its 8 O, Bi shares edges with 4 Eu and 2 P, and corners with 4 P. Through its 4 O, P1 shares edges with 2 Eu, and corners with 4 Bi. Through its 4 O, P2 shares edges with 2 Bi, and corners with 4 Eu.", "The formation energy is relative to distorted bcc Eu (antiferromagnetic in r²SCAN), rhombohedral Bi, black P (measured enthalpies usually start from red P or else from white P, which lies higher) and O₂ molecules.", "Its Eu has a moment of about 6 μB, which marks it as trivalent, or nearly so. The real trivalent ion has no moment in its ground state, since its orbital moment, which is left out here, cancels its spin. r²SCAN also puts its one empty majority-spin 4f level at or just above the Fermi level, which closes any real gap or makes it far too narrow.", "The magnetic order is undecided, since the lowest states are too close to rank with confidence.", "The gap depends on the order: in r²SCAN and on the same k-points, another state, with opposed spins and no net moment, has a gap that is 0.06 eV wider.", "The band gap is indirect, from the zone-boundary point k = (0.5, 0.5, 0) to a point near k = (0.15, 0.15, 0.44). Both edges of the gap belong to the majority spin. The least direct gap within one spin lies at the zone-boundary point k = (0.5, 0.5, 0). Here k is in the reciprocal axes of the conventional cell.", "Spin–orbit coupling changes the gap by at most a third, and on average narrows the direct gaps by under a third of the least one, so the bands are taken not to be inverted by it."]}, "run_times": {"relaxation_and_ground_state": ["r²SCAN single point, 8 runs (12 atoms, spin-polarised): from 24 s (5×5×5 k-mesh, light settings) to 1.8 min (256 k-points) on 4 vCPUs (Intel Xeon), summing to 6.2 min.", "r²SCAN single point, 5 runs (spin-polarised): from 14 s (12 atoms, 576 k-points) to 59 s (24 atoms, 108 k-points, light settings) on 16 vCPUs, summing to 3.8 min.", "r²SCAN relaxation, 2 runs (12 atoms, spin-polarised): 61 s (256 k-points, 6 steps) and 1.7 min (5×5×5 k-mesh, 14 steps) on 16 vCPUs (Intel Xeon).", "r²SCAN single point, 3 runs (24 atoms, spin-polarised): from 6 s to 18 s (both of those: 96 k-points, light settings) on 16 vCPUs, summing to 35 s.", "r²SCAN single point (12 atoms, 240 k-points, spin-polarised): 43 s on 4 vCPUs (Intel Xeon).", "r²SCAN relaxation (24 atoms, 75 k-points, spin-polarised, 5 steps): 14 s on 16 vCPUs (Intel Xeon).", "r²SCAN single point with band energies, 2 runs (12 atoms, 240 k-points, spin-polarised): 8 s (bands at 32 k-points) and 28 s (bands at 151 k-points) on 16 vCPUs.", "r²SCAN single point with band energies, 2 runs (12 atoms, spin-polarised): 19 s (72 k-points, bands at 14 k-points) and 33 s (240 k-points, bands at 8 k-points) on 4 vCPUs (Intel Xeon).", "r²SCAN+SOC single point with band energies, 2 runs (12 atoms, 72 k-points): 22 s (bands at 14 k-points) and 52 s (with a search for the band edges over many further k-points) on 16 vCPUs (Intel Xeon).", "Together these used 2.9 vCPU-hours."]}}